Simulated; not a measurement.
{"formula": "GeH4", "space_group": "P2_12_12_1", "property": "spin–orbit splittings at the band edges", "method": {"name": "r²SCAN with spin–orbit coupling", "program": "dft", "known_error": "In our tests on 11 semiconductors with no atom heavier than tellurium, r²SCAN's split-off energies were typically 5% under the measured ones (in Carrier and Wei, arXiv:cond-mat/0403409), while its gaps are usually too narrow, and its spin splittings have had only one test against measurement (Sakano et al., arXiv:1205.3005)."}, "notes": ["The bands, and so the gap, were made self-consistent with spin–orbit coupling, with no atom moved.", "The remaining notes are on the crystal's structure and ground state.", "In a crystal of molecules, the gap in r²SCAN+rVV10 was typically 35 to 45% narrower than by G₀W₀ in our tests."], "structure": {"cell": {"a": 4.51, "b": 7.151, "c": 7.958}, "sites": [["Ge", "4a", 0.1519, 0.0098, 0.3519], ["H", "4a", 0.0348, 0.5496, 0.3037], ["H", "4a", 0.0445, 0.4255, 0.0123], ["H", "4a", 0.1018, 0.1265, 0.8069], ["H", "4a", 0.2134, 0.8082, 0.9153]], "relaxed_in": "r²SCAN+rVV10", "starting_structure": "a measured one, of the deuterated compound, from the Crystallography Open Database"}, "values": {"r²SCAN_gap_without_the_coupling_eV": 6.47, "r²SCAN_gap_with_the_coupling_eV": 6.44, "valence_top_at": "Γ", "conduction_bottom_at": "Γ", "valence_spin_splitting_meV": 0, "valence_spin_splitting_coefficient_α_eV_Å": "under 0.05", "conduction_spin_splitting_meV": 0, "conduction_spin_splitting_coefficient_α_eV_Å": "under 0.05"}, "ground_state": {"method": "r²SCAN+rVV10", "program": "dft", "energy_above_hull_meV_per_atom": 104, "magnetic_order": "none"}, "notes_on_the_results": {"notes": ["Without the coupling, neither edge is a threefold level that lies clear of the other bands, so no split-off energy is given.", "Spins at the valence edge: the band's two branches lie within 1 meV of each other. Near Γ they have no splitting that is linear in k, or one with a coefficient under 0.05 eV Å. The fit gives about 0.038, which is too small to be resolved here.", "Spins at the conduction edge: the band's two branches lie within 1 meV of each other. Near Γ they have no splitting that is linear in k, or one with a coefficient under 0.05 eV Å.", "The remaining notes are on the crystal's structure and ground state.", "Its volume ends 6% smaller than in the measured structure from which it began. The calculation leaves out thermal and zero-point expansion."]}, "run_times": {"this_property": ["r²SCAN single point, 2 runs (20 atoms): 7 s (54 k-points) and 18 s (144 k-points) on 4 vCPUs (AMD EPYC).", "r²SCAN single point with band energies (20 atoms, 54 k-points, bands at 68 k-points): 8 s on 16 vCPUs (AMD EPYC).", "r²SCAN single point with band energies (20 atoms, 54 k-points, bands at 4 k-points): 9 s on 4 vCPUs (AMD EPYC).", "r²SCAN+SOC single point with band energies (20 atoms, 54 k-points, with a search for the band edges over many further k-points): 28 s on 16 vCPUs (Intel Xeon).", "Together these used 12 vCPU-minutes."]}}